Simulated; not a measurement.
{"title": "First ligand exchange, on TiN(111), with a full layer of O in the places of the next N, and H on one O in three: Si₂Cl₆ binds at O–H and loses Cl as HCl", "sort": "first ligand exchange", "process": "Steps of this sort occur in a precursor's half-cycle of atomic layer deposition. These molecules and this surface are one of many combinations that were calculated for comparison, and need not be a working process.", "equation": "O–H* + Si₂Cl₆ → O–Si(SiCl₃)Cl₂* + HCl", "notation": "A star marks what is bound to the surface. SiCl₃ is trichlorosilyl.", "surface": "TiN(111), with a full layer of O in the places of the next N, and H on one O in three", "molecules": ["Si₂Cl₆, hexachlorodisilane (HCDS)", "HCl, hydrogen chloride"], "series": [{"series": "on several surfaces: Si₂Cl₆ binds at X–H and loses Cl as HCl", "what_changes": "the surface", "here": "TiN(111), with a full layer of O in the places of the next N, and H on one O in three"}], "method": {"slab": "The slab was cut from the bulk crystal, with 7 atomic layers, of which 4 are Ti. The lowest 3 are held at the bulk's places. A held layer of O covers its back. The cell has r²SCAN+rVV10's own lattice constants. The full, ordered layer is an idealised ending. For this record DFT relaxed all but the 48 held atoms of the slab's 112 (Ti₄₈N₃₆H₄O₂₄), in a periodic cell of 10.35 by 10.35 Å at 120° (0.93 nm²) that is 27.5 Å high.", "dft": "Plane-wave PAW DFT in our DFT code, with a cutoff of 540 eV (around which the plane waves fade out), a 3×3 mesh of k-points shifted from Γ by 0.5 and 0.5 of a step, Gaussian smearing of 0.2 eV and a dipole correction. Each gas is one molecule in a box, at the same cutoff. Structures were converged on r²SCAN+rVV10's own forces, to 0.03 eV/Å unless a doubt says otherwise, by our optimiser, in which a learned potential only chooses the next point. Each energy is then a single point with a search for lower electronic states, magnetic ones included. The values in rev-vdW-DF2 and RPBE are such single points on r²SCAN+rVV10's structures, and not those methods' own minima or saddles. RPBE has no dispersion term, so can put a state that dispersion binds, as it does a large adsorbed molecule, far too high.", "search": "Paths were searched with the potential PET-MAD (PET-MAD-S 1.6, learned from r²SCAN without spin), with D3(BJ) added. From 4 choices of reacting atoms it relaxed 224 poses with the bonds half made, tried to climb from 33 of them to saddles, and drove the bonds from 20 other starts, and found 30 paths, repeats included. The choices were of these sorts: at an OH bonded to three Ti, with that group's own hydrogen; at an O atom bonded to three Ti, with the proton of a neighbour, an OH bonded to three Ti. A second learned potential made 173 further searches for saddles and relaxed 200 poses of the adsorbed gas. 4 of the lowest paths were then tried in DFT. The record gives one that runs downhill from the gas if there is one, and otherwise the lowest, preferring those without side reactions. Each saddle has a negative curvature in DFT, and was followed down on both sides. A lower path, or another reaction altogether, may exist. Any barrier between the gas and the path's start wasn't searched for in DFT.", "zero_point_terms": "They are harmonic, from the vibrations of 16 atoms at and around the reacting bonds, with all the others held. Each is for r²SCAN+rVV10's own states, and needn't suit a method whose value is between others.", "warnings": "The optimiser's points go through the program's interface for dynamics, which can warn of a trajectory's energy whenever the search jumps to an unrelated structure. A real change of electronic state at a given structure shows against its single point, and is then listed as a doubt."}, "known_errors": ["This sort of step missed our check against measurements. Against 4 measured apparent activation energies, of silanes with silica's OH and of water with Al–CH₃, with zero-point terms added, r²SCAN+rVV10 was off by 0.27 eV on average (31% of their mean size), and too low in 2. On the same structures the error was 0.26 eV (30%) in HSE06-D3(BJ), 0.28 eV (33%) in rev-vdW-DF2, 0.48 eV (56%) in RPBE. Of 5 differences over 0.3 eV between those cases, r²SCAN+rVV10 had the right sign in 3, and was off by 0.45 eV (55%) on average. One reference was measured in supercritical CO₂, and one is our slope through two measured rates. No barrier of a metal precursor, or on a nitride, was checked. As a rough test of energies, one molecule's ligand exchanges in r²SCAN+rVV10 released this share of a whole cycle's measured heat, which includes the film's condensation: 72% for Al₂O₃.", "In 97 random steps of this kind, searched with one potential, a second search with twice the tries found a path more than 0.1 eV lower, or one with no barrier, in 16, where barriers averaged 0.9 eV. Three slower ones hadn't ended, and neither search can find a mechanism that wasn't among its routes.", "On our structures, mostly of non-metals, VASP's single points repeated 133 of r²SCAN+rVV10's barriers to 0.008 eV on average (1% of their mean size), and 159 reaction energies to 0.012 eV (1%). A finer k-mesh moved such values by under 0.01 eV on average (under 1%), and by 0.17 eV at most.", "Energies are electronic ones, extrapolated to no smearing, with no zero-point, thermal or entropy terms and no spin–orbit coupling. They hold for this slab and coverage, and the slab's size wasn't varied for this case."], "reacting_bonds": {"site_and_mechanism": "at an O atom bonded to three Ti, with the proton of a neighbour, an OH bonded to three Ti", "bonds_to_form": ["H94–Cl118", "Si113–O95"], "bonds_to_break": ["O93–H94", "Si113–Cl118"]}, "outcome": "Two saddles were found on the path.", "values": [{"quantity": "barrier", "definition": "The energy of saddle 1 less that of the adsorbed complex. It's the path's largest rise from a minimum to a later saddle. The path itself starts 0.15 eV above the latter, and no barrier between those two was calculated.", "eV": {"r²SCAN+rVV10": 1.01, "rev-vdW-DF2": 0.96, "RPBE": 1.27}, "agreement": "The slab's 2 methods with dispersion span 0.05 eV, or 5% of r²SCAN+rVV10's value.", "zero_point_term_to_add_eV": {"r²SCAN+rVV10": -0.02}}, {"quantity": "saddle's energy from the gas", "definition": "The energy of saddle 1 less that of the reactants apart. It's negative where the saddle lies below the gas's level.", "eV": {"r²SCAN+rVV10": 0.29, "rev-vdW-DF2": 0.36, "RPBE": 1.71}, "agreement": "The slab's 2 methods with dispersion agree on the sign, and span 0.07 eV, or 24% of r²SCAN+rVV10's value. RPBE, without dispersion, has the same sign as r²SCAN+rVV10.", "zero_point_term_to_add_eV": {"r²SCAN+rVV10": -0.01}}, {"quantity": "reverse barrier", "definition": "The energy of saddle 1 less that of the path's end. It's the largest such rise on the way back from the path's end.", "eV": {"r²SCAN+rVV10": 1.18, "rev-vdW-DF2": 1.1, "RPBE": 0.76}, "agreement": "The slab's 2 methods with dispersion span 0.08 eV, or 7% of r²SCAN+rVV10's value.", "zero_point_term_to_add_eV": {"r²SCAN+rVV10": 0.07}}, {"quantity": "largest rise", "definition": "Each method's own largest rise from one state to a later one, between the reactants and the products, among the states that it calculated. In r²SCAN+rVV10 it's from the adsorbed complex to saddle 1.", "eV": {"r²SCAN+rVV10": 1.01, "rev-vdW-DF2": 0.96, "RPBE": 1.71}, "agreement": "The slab's 2 methods with dispersion span 0.05 eV, or 5% of r²SCAN+rVV10's value.", "zero_point_term_to_add_eV": {"r²SCAN+rVV10": -0.02}}, {"quantity": "adsorption energy", "definition": "The energy of the adsorbed complex less that of the reactants apart. It's negative where the gas binds, before it reacts. Only places near the reacting sites were searched.", "eV": {"r²SCAN+rVV10": -0.72, "rev-vdW-DF2": -0.61, "RPBE": 0.44}, "agreement": "The slab's 2 methods with dispersion agree on the sign, and span 0.11 eV, or 15% of r²SCAN+rVV10's value. RPBE, without dispersion, has the opposite sign to r²SCAN+rVV10.", "zero_point_term_to_add_eV": {"r²SCAN+rVV10": 0.02}}, {"quantity": "reaction energy", "definition": "The energy of the products apart less that of the reactants apart. It's negative where the step releases energy. The surface after was relaxed from this path's end, and may not be in its lowest form.", "eV": {"r²SCAN+rVV10": -0.4, "rev-vdW-DF2": -0.29, "RPBE": 0.92}, "agreement": "The slab's 2 methods with dispersion agree on the sign, and span 0.11 eV, or 28% of r²SCAN+rVV10's value. RPBE, without dispersion, has the opposite sign to r²SCAN+rVV10.", "zero_point_term_to_add_eV": {"r²SCAN+rVV10": -0.12}}, {"quantity": "reaction energy to the lowest product found", "definition": "The same equation's energy, to the lowest product of a separate search over sites and conformers, which a learned potential proposed and DFT relaxed. No path to that product was calculated. This case's series take this value. Its route or site, before it relaxed: at an OH bonded to three Ti, with that group's own hydrogen. In it O93 is bonded to Si113, Ti83, Ti79 and Ti82; Si113 is bonded to O93, Cl118, Cl120 and Si115.", "eV": {"r²SCAN+rVV10": -0.51, "rev-vdW-DF2": -0.43, "RPBE": 0.71}, "agreement": "The slab's 2 methods with dispersion agree on the sign, and span 0.08 eV, or 16% of r²SCAN+rVV10's value. RPBE, without dispersion, has the opposite sign to r²SCAN+rVV10."}, {"quantity": "reaction energy before anything leaves", "definition": "The energy of the path's end less that of the reactants apart.", "eV": {"r²SCAN+rVV10": -0.88, "rev-vdW-DF2": -0.74, "RPBE": 0.95}, "agreement": "The slab's 2 methods with dispersion agree on the sign, and span 0.14 eV, or 16% of r²SCAN+rVV10's value. RPBE, without dispersion, has the opposite sign to r²SCAN+rVV10.", "zero_point_term_to_add_eV": {"r²SCAN+rVV10": -0.08}}, {"quantity": "desorption energy of what leaves", "definition": "The energy of the products apart less that of the path's end. It includes the surface's relaxation afterwards, and no barrier to it was searched for.", "eV": {"r²SCAN+rVV10": 0.49, "rev-vdW-DF2": 0.45, "RPBE": -0.03}, "agreement": "The slab's 2 methods with dispersion agree on the sign, and span 0.04 eV, or 8% of r²SCAN+rVV10's value.", "zero_point_term_to_add_eV": {"r²SCAN+rVV10": -0.04}}], "rate_constants": {"about": "log₁₀ of rates in s⁻¹ over one saddle at one site, by harmonic transition-state theory. Each takes its method's energies, and r²SCAN+rVV10's quantum vibrations of the atoms that the zero-point terms cover, with those under 50 cm⁻¹ raised to that. The spread is that of the methods with dispersion. It isn't the whole error, since tunnelling, other paths, anharmonic motion and the other atoms' entropy are left out. None is given where a barrier is too low for the theory, or from a molecule that the method binds by under 3kT. They haven't been checked against measurements, and aren't rates of growth or etching.", "tables": [{"of": "From the gas over saddle 1. It's for a free site and an ideal gas at 1 Torr, and holds while adsorbed molecules mostly desorb again. None is given where they would mostly fill the site.", "rates": [{"celsius": 100, "log10_per_second": {"r²SCAN+rVV10": -5.3, "rev-vdW-DF2": -6.1, "RPBE": -24.4}, "spread_in_decades": 0.8}, {"celsius": 200, "log10_per_second": {"r²SCAN+rVV10": -4.3, "rev-vdW-DF2": -5.0, "RPBE": -19.4}, "spread_in_decades": 0.7}, {"celsius": 300, "log10_per_second": {"r²SCAN+rVV10": -3.7, "rev-vdW-DF2": -4.2, "RPBE": -16.1}, "spread_in_decades": 0.5}, {"celsius": 400, "log10_per_second": {"r²SCAN+rVV10": -3.2, "rev-vdW-DF2": -3.6, "RPBE": -13.8}, "spread_in_decades": 0.4}]}, {"of": "From the adsorbed complex over saddle 1. The molecule can desorb instead, so this doesn't rank gases by how readily they react.", "rates": [{"celsius": 100, "log10_per_second": {"r²SCAN+rVV10": -1.7, "rev-vdW-DF2": -1.0, "RPBE": null}, "spread_in_decades": 0.7}, {"celsius": 200, "log10_per_second": {"r²SCAN+rVV10": 1.1, "rev-vdW-DF2": 1.6, "RPBE": null}, "spread_in_decades": 0.5}, {"celsius": 300, "log10_per_second": {"r²SCAN+rVV10": 2.9, "rev-vdW-DF2": 3.4, "RPBE": null}, "spread_in_decades": 0.5}, {"celsius": 400, "log10_per_second": {"r²SCAN+rVV10": 4.2, "rev-vdW-DF2": 4.6, "RPBE": null}, "spread_in_decades": 0.4}]}, {"of": "Backwards from the path's end over saddle 1. The molecule can desorb instead, so this doesn't rank gases by how readily they react.", "rates": [{"celsius": 100, "log10_per_second": {"r²SCAN+rVV10": -5.2, "rev-vdW-DF2": -4.1, "RPBE": null}, "spread_in_decades": 1.1}, {"celsius": 200, "log10_per_second": {"r²SCAN+rVV10": -1.6, "rev-vdW-DF2": -0.7, "RPBE": null}, "spread_in_decades": 0.9}, {"celsius": 300, "log10_per_second": {"r²SCAN+rVV10": 0.7, "rev-vdW-DF2": 1.5, "RPBE": null}, "spread_in_decades": 0.8}, {"celsius": 400, "log10_per_second": {"r²SCAN+rVV10": 2.4, "rev-vdW-DF2": 3.0, "RPBE": null}, "spread_in_decades": 0.6}]}]}, "notes": ["Where two minima follow each other on the path, the saddle between them wasn't located. They can differ in conformation or in bonding."], "states": {"about": "All of these are r²SCAN+rVV10's, unless a key names another method. An atom's number is its place in the cell, and a bonded neighbour is any atom within about 1.3 times the sum of the covalent radii, which at a saddle can be a mere contact. Energies count from the surface before the step, with any arriving gas far away. An imaginary wavenumber is from DFT's curvature along a direction that the optimiser's model gave, so its size is a lower limit. Stiff vibrations are the harmonic ones above 1300 cm⁻¹, of the atoms around the reacting bonds alone. Where a molecule has no bound empty level, its LUMO is a state of its box. The dipole is the whole cell's, and is positive where its positive end is on top.", "in_order": [{"state": "the surface before the step", "is": "a minimum", "lengths_Å": {"O93–H94": 0.96}, "stiff_vibrations_per_cm": [3809], "bonded_neighbours_Å": {"O93": "H94 0.96, Ti83 2.13, Ti82 2.13, Ti79 2.13", "H94": "O93 0.96", "O95": "Ti80 1.97, Ti83 1.97, Ti75 1.97"}, "bader_charges_e": {"O93": -1.31, "H94": 0.61, "O95": -1.23}, "work_function_eV": 3.53, "dipole_e_Å": 1.23}, {"state": "the arriving gas", "is": "a molecule of Si₂Cl₆", "lengths_Å": {"Si113–Cl118": 2.03}, "bonded_neighbours_Å": {"Si113": "Cl120 2.03, Cl118 2.03, Cl119 2.03, Si115 2.33", "Cl118": "Si113 2.03"}, "bader_charges_e": {"Si113": 2.27, "Cl118": -0.76}, "homo_lumo_gap_eV": {"r²SCAN+rVV10": 6.07}}, {"state": "the adsorbed complex", "is": "a minimum off the path, the lowest that was found with the gas whole, which may lie at another site", "energy_eV": -0.72, "lengths_Å": {"Si113–Cl118": 2.04, "Cl117–H97": 2.72, "Cl118–H94": 2.77}, "stiff_vibrations_per_cm": [3755], "bonded_neighbours_Å": {"H94": "O93 0.97", "H97": "O96 0.96", "Si113": "Cl119 2.04, Cl120 2.04, Cl118 2.04, Si115 2.36", "Cl117": "Si115 2.04", "Cl118": "Si113 2.04"}, "bader_charges_e": {"H94": 0.61, "H97": 0.61, "Si113": 2.27, "Cl117": -0.75, "Cl118": -0.75, "sum over the atoms from the gas": 0.01}, "work_function_eV": 3.69, "dipole_e_Å": 1.15}, {"state": "the path's start", "is": "a minimum", "energy_eV": -0.57, "lengths_Å": {"H94–Cl118": 2.68, "Si113–O95": 3.57, "O93–H94": 0.96, "Si113–Cl118": 2.04}}, {"state": "saddle 1", "is": "a saddle", "energy_eV": 0.29, "lengths_Å": {"H94–Cl118": 2.1, "Si113–O95": 2.12, "O93–H94": 0.98, "Si113–Cl118": 2.1}, "angles_deg": {"O93–H94–Cl118": 140, "Si113–Cl118–H94": 103, "Cl118–Si113–O95": 90}, "imaginary_wavenumber_per_cm": 116, "stiff_vibrations_per_cm": [3528], "bonded_neighbours_Å": {"O93": "H94 0.98, Ti82 2.08, Ti83 2.10, Ti79 2.12", "H94": "O93 0.98", "O95": "Si113 2.12, Ti83 2.14, Ti80 2.14, Ti75 2.14", "Si113": "Cl119 2.10, Cl118 2.10, Cl120 2.10, O95 2.12, Si115 2.37", "Cl118": "Si113 2.10"}, "bader_charges_e": {"O93": -1.33, "H94": 0.63, "O95": -1.39, "Si113": 2.45, "Cl118": -0.74}, "work_function_eV": 5.59, "dipole_e_Å": 0.17}, {"state": "intermediate 1", "is": "a minimum", "energy_eV": 0.27, "lengths_Å": {"H94–Cl118": 2.0, "Si113–O95": 1.87, "O93–H94": 0.98, "Si113–Cl118": 2.15}}, {"state": "intermediate 2", "is": "a minimum", "energy_eV": -0.55, "lengths_Å": {"H94–Cl118": 1.93, "Si113–O95": 1.72, "O93–H94": 1.0, "Si113–Cl118": 2.28}}, {"state": "saddle 2", "is": "a saddle", "energy_eV": -0.45, "lengths_Å": {"H94–Cl118": 1.66, "Si113–O95": 1.69, "O93–H94": 1.09, "Si113–Cl118": 2.84}, "angles_deg": {"O93–H94–Cl118": 167, "Si113–Cl118–H94": 83, "Cl118–Si113–O95": 100}, "imaginary_wavenumber_per_cm": 72, "stiff_vibrations_per_cm": [1694], "bonded_neighbours_Å": {"O93": "H94 1.09, Ti82 2.05, Ti79 2.05, Ti83 2.07", "H94": "O93 1.09, Cl118 1.66", "O95": "Si113 1.69, Ti80 2.19, Ti83 2.20, Ti75 2.22", "Si113": "O95 1.69, Cl120 2.08, Cl119 2.12, Si115 2.37", "Cl118": "H94 1.66"}, "bader_charges_e": {"O93": -1.31, "H94": 0.58, "O95": -1.55, "Si113": 2.23, "Cl118": -0.63}, "work_function_eV": 5.46, "dipole_e_Å": 0.24}, {"state": "the path's end", "is": "a minimum", "energy_eV": -0.88, "lengths_Å": {"H94–Cl118": 1.35, "Si113–O95": 1.66, "O93–H94": 3.51, "Si113–Cl118": 4.62}, "stiff_vibrations_per_cm": [2049], "bonded_neighbours_Å": {"O93": "Ti79 1.95, Ti82 1.96, Ti83 1.98", "H94": "Cl118 1.35", "O95": "Si113 1.66, Ti83 2.18, Ti80 2.19, Ti75 2.24", "Si113": "O95 1.66, Cl120 2.04, Cl119 2.05, Si115 2.36", "Cl118": "H94 1.35"}, "bader_charges_e": {"O93": -1.22, "H94": 0.43, "O95": -1.57, "Si113": 2.34, "Cl118": -0.46}, "work_function_eV": 4.89, "dipole_e_Å": 0.53}, {"state": "the surface after the step", "is": "a minimum", "lengths_Å": {"Si113–O95": 1.65}, "bonded_neighbours_Å": {"O93": "Ti82 1.96, Ti79 1.97, Ti83 1.98", "O95": "Si113 1.65, Ti80 2.18, Ti83 2.22, Ti75 2.22", "Si113": "O95 1.65, Cl120 2.04, Cl119 2.06, Si115 2.35"}, "bader_charges_e": {"O93": -1.22, "O95": -1.57, "Si113": 2.33}, "work_function_eV": 4.42, "dipole_e_Å": 0.77}, {"state": "the leaving gas", "is": "a molecule of HCl", "lengths_Å": {"H94–Cl118": 1.28}, "stiff_vibrations_per_cm": [2970], "bonded_neighbours_Å": {"H94": "Cl118 1.28", "Cl118": "H94 1.28"}, "bader_charges_e": {"H94": 0.29, "Cl118": -0.29}, "homo_lumo_gap_eV": {"r²SCAN+rVV10": 7.77}}]}, "structures": {"about": "Positions in Å of the reacting groups and the atoms that hold them, with the vacuum along +z. The slab is periodic in its plane, so two bonded atoms may be printed a cell apart. The minima and saddles are r²SCAN+rVV10's.", "the path's start": "Ti75 3.37 11.95 14.25; Ti79 0.78 7.47 14.25; Ti80 0.90 10.38 14.25; Ti82 3.49 5.90 14.25; Ti83 3.49 9.03 14.25; O93 2.59 7.47 15.38; H94 2.59 7.48 16.34; O95 2.59 10.45 15.28; Si113 2.58 10.45 18.85; Cl114 0.67 10.55 21.85; Si115 2.59 10.45 21.18; Cl116 3.46 8.74 21.85; Cl117 3.63 12.06 21.85; Cl118 1.35 8.96 18.20; Cl119 1.91 12.25 18.19; Cl120 4.48 10.12 18.19", "saddle 1": "Ti75 3.38 11.93 14.28; Ti79 0.78 7.47 14.24; Ti80 0.91 10.40 14.28; Ti82 3.49 5.90 14.24; Ti83 3.47 9.03 14.28; O93 2.60 7.43 15.33; H94 2.49 7.50 16.30; O95 2.59 10.45 15.61; Si113 2.59 10.45 17.73; Cl114 0.67 10.47 20.84; Si115 2.59 10.45 20.10; Cl116 3.53 8.79 20.84; Cl117 3.56 12.10 20.84; Cl118 1.48 8.66 17.73; Cl119 1.59 12.30 17.73; Cl120 4.69 10.39 17.73", "saddle 2": "Ti75 3.40 11.97 14.23; Ti79 0.81 7.46 14.28; Ti80 0.86 10.40 14.23; Ti82 3.47 5.92 14.26; Ti83 3.49 8.96 14.24; O93 2.58 7.44 15.31; H94 2.83 7.51 16.37; O95 2.57 10.43 15.60; Si113 2.46 10.46 17.29; Cl114 0.20 7.33 18.03; Si115 0.75 9.26 18.40; Cl116 1.31 9.44 20.35; Cl117 -1.02 10.29 18.15; Cl118 3.44 7.87 17.87; Cl119 1.64 12.35 17.81; Cl120 4.34 10.85 18.07", "the path's end": "Ti75 3.41 11.98 14.23; Ti79 0.86 7.46 14.33; Ti80 0.84 10.41 14.22; Ti82 3.43 5.97 14.30; Ti83 3.49 8.90 14.24; O93 2.58 7.47 15.25; H94 5.08 5.55 16.79; O95 2.57 10.38 15.55; Si113 2.54 10.21 17.21; Cl114 0.39 7.42 18.10; Si115 0.63 9.43 18.35; Cl116 1.14 9.78 20.29; Cl117 -1.16 10.35 18.01; Cl118 5.02 4.92 17.98; Cl119 3.06 12.03 17.99; Cl120 3.91 8.88 17.90"}, "run_times": ["search for the step's paths with the learned potential PET-MAD and D3(BJ) (120 atoms): 7,119 s on 16 vCPUs (AMD EPYC).", "first guesses at the step's saddles with the learned potential PET-MAD and D3(BJ) (120 atoms): 691 s on 16 vCPUs (AMD EPYC).", "searches for saddles and their ends with a learned potential, and not DFT, 3 runs (120 atoms): 25 to 211 s each on one shared H100.", "turning groups about their bonds, with no energies: 6 s on 4 vCPUs (Intel Xeon).", "relaxations with a learned potential, and not DFT, 2 runs (118 to 120 atoms): 21 s each on one shared H100.", "checks of the proposed structures with the learned potential PET-MAD and D3(BJ), 2 runs (120 atoms): 56 to 270 s each on 8 vCPUs (AMD EPYC, Intel Xeon).", "r²SCAN+rVV10 relaxation in our DFT code, with the learned potential PET-MAD choosing the steps, 10 runs (112 to 120 atoms): 200 to 559 s each on 16 vCPUs (AMD EPYC, Intel Xeon).", "r²SCAN+rVV10 single point in our DFT code, with a search for lower electronic states, 16 runs (112 to 120 atoms): 462 to 2,550 s each on 16 vCPUs (AMD EPYC, AMD EPYC 9755, Intel Xeon).", "r²SCAN+rVV10 relaxation of a molecule in our DFT code, with the learned potential PET-MAD choosing the steps, 2 runs (2 to 8 atoms): 18 to 48 s each on 8 vCPUs (AMD EPYC, Intel Xeon).", "r²SCAN+rVV10 single point of a molecule in our DFT code, with a search for lower electronic states, 2 runs (2 to 8 atoms): 25 to 26 s each on 8 vCPUs (AMD EPYC, AMD EPYC 9755).", "r²SCAN+rVV10 search for saddles and their ends in our DFT code, with the learned potential PET-MAD choosing the steps (120 atoms): 2,819 s on 16 vCPUs (AMD EPYC).", "search for the lowest product with the learned potential PET-MAD and D3(BJ) (120 atoms): 279 s on 16 vCPUs (AMD EPYC).", "rev-vdW-DF2 single point in our DFT code, with a search for lower electronic states, 2 runs (112 to 118 atoms): 510 to 526 s each on 16 vCPUs (AMD EPYC, Intel Xeon).", "RPBE single point in our DFT code, with a search for lower electronic states, 2 runs (112 to 118 atoms): 374 to 762 s each on 16 vCPUs (AMD EPYC, Intel Xeon).", "rev-vdW-DF2 single point of a molecule in our DFT code, with a search for lower electronic states, 2 runs (2 to 8 atoms): 14 to 36 s each on 8 vCPUs (AMD EPYC 9755, Intel Xeon).", "RPBE single point of a molecule in our DFT code, with a search for lower electronic states, 2 runs (2 to 8 atoms): 11 to 17 s each on 8 vCPUs (AMD EPYC 9755, Intel Xeon).", "rev-vdW-DF2 single points on 5 structures in our DFT code, with a search for lower electronic states (120 atoms): 1,744 s on 16 vCPUs (AMD EPYC).", "RPBE single points on 5 structures in our DFT code, with a search for lower electronic states (120 atoms): 1,805 s on 16 vCPUs (AMD EPYC).", "r²SCAN+rVV10 force constants by finite differences in our DFT code, 6 runs (112 to 120 atoms): 1,773 to 10,500 s each on 16 vCPUs (AMD EPYC, Intel Xeon, Intel Xeon 6975P-C).", "r²SCAN+rVV10 force constants by finite differences in our DFT code, 2 runs (2 to 8 atoms): 37 to 246 s each on 8 vCPUs (AMD EPYC 9755, Intel Xeon)."]}